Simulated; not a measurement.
{"formula": "Mg2Rh5ZnP2", "space_group": "P4/mbm", "property": "relaxed structure and formation energy", "method": {"name": "r²SCAN", "program": "dft", "known_error": "On compounds other than oxides and halides in our tests, it missed measured formation enthalpies by 0.06 eV per atom and volumes by 1.6% on average. Its competing phases and elements may have used any of our builds. Put on one zero, their energies agreed within 0.13 meV per atom in nine of ten, but about one magnetic run in fifty ended in another state."}, "notes": ["A learned potential took the relaxation's first steps, and DFT finished it. No distortion of lower symmetry was looked for, except any that an order of spins or orbitals brings, so the crystal may be unstable against one.", "The hull is built from a list of measured and predicted phases of these elements, in the same method. Most of those were relaxed by a learned potential and then loosely by DFT, which in a few left the potential's cell as it was.", "In our tests the cohesive energies of 22 transition metals missed by 0.4 eV per atom on average, and a compound carries its elements' errors in proportion.", "The states at the Fermi level are averaged over about 0.1 eV.", "A label such as Rh1 counts that element's sites, in the structure's order.", "Our list of phases has no other structure of this formula, so none was compared."], "structure": {"cell": {"a": 9.349, "c": 3.274}, "sites": [["Mg", "4g", 0.1714, 0.6714, 0], ["Rh", "2c", 0, 0.5, 0.5], ["Rh", "8j", 0.0734, 0.2094, 0.5], ["Zn", "2a", 0, 0, 0], ["P", "4g", 0.3695, 0.8695, 0]], "relaxed_in": "r²SCAN", "before_relaxation": {"source": "a calculated one from the Alexandria database", "space_group": "P4/mbm", "cell": {"a": 9.433, "c": 3.302}, "sites": [["Mg", "4g", 0.1715, 0.6715, 0], ["Rh", "2c", 0, 0.5, 0.5], ["Rh", "8j", 0.0737, 0.2089, 0.5], ["Zn", "2a", 0, 0, 0], ["P", "4g", 0.3698, 0.8698, 0]]}}, "values": {"formation_energy_eV_per_atom": -0.74, "energy_above_hull_meV_per_atom": 0, "cohesive_energy_eV_per_atom": 4.63, "band_gap_eV": 0.0, "states_at_fermi_level_per_eV_per_atom": 0.26, "unenhanced_sommerfeld_coefficient_mJ_per_K2_per_mol_of_atoms": 0.6, "density_g_per_cm3": 8.01, "volume_Å3_per_atom": 14.31, "magnetic_order": "none", "dimensions_of_bonding": 3, "is_polar": false, "nearest_neighbours_Å": {"Rh–P": 2.28, "Mg–P": 2.62, "Rh–Zn": 2.64}, "neighbours": {"Mg": "3 P (1 at 2.62 and 2 at 2.85 Å) and 6 Rh (2 at 2.80 and 4 at 2.92 Å)", "Rh1": "4 P at 2.38 Å, 4 Mg at 2.80 Å and 4 Rh at 2.80 Å", "Rh2": "2 P at 2.28 Å (92° apart), 2 Zn at 2.64 Å, 4 Rh (1 at 2.80, 1 at 2.87 and 2 at 2.93 Å) and 2 Mg at 2.92 Å", "Zn": "8 Rh at 2.64 Å [cube]", "P": "6 Rh (4 at 2.28 and 2 at 2.38 Å) and 3 Mg (1 at 2.62 and 2 at 2.85 Å)"}, "shortest_distances_of_other_pairs_Å": {"Mg–Mg": 3.27, "Zn–Zn": 3.27, "Mg–Zn": 3.47}, "lowest_mixture_of_other_formulas": [{"formula": "MgRh2P", "space_group": "Pnma", "share_of_atoms": 0.56, "formation_energy_eV_per_atom": -0.785, "structure_is_from": "OQMD"}, {"formula": "Rh6Zn5P", "space_group": "Immm", "share_of_atoms": 0.24, "formation_energy_eV_per_atom": -0.554, "structure_is_by_analogy": true}, {"formula": "Mg3Rh5P2", "space_group": "P4/mbm", "share_of_atoms": 0.2, "formation_energy_eV_per_atom": -0.736, "structure_is_from": "Alexandria"}], "energy_above_that_mixture_meV_per_atom": -20}, "notes_on_the_results": {"notes": ["Through its 3 P, Mg shares edges with 1 Mg and 2 Rh, and corners with 4 Mg (Mg–P–Mg 127°) and 14 Rh. Through its 4 P, Rh1 shares edges with 4 Mg and 6 Rh, and corners with 4 Mg and 8 Rh (Rh–P–Rh 135°). Through its 2 P, Rh2 shares edges with 2 Rh, and corners with 6 Mg and 6 Rh (Rh–P–Rh 92 to 145°). That count leaves out Zn.", "The formation energy is relative to hcp Mg, fcc Rh, hcp Zn and black P (measured enthalpies usually start from red P or else from white P, which lies higher).", "The relaxed crystal is itself among the listed phases, one from Alexandria.", "No lower state came from starting with parallel spins.", "Its electrons could fill whole bands, but these overlap the next by at least 1.58 eV."]}, "run_times": {"relaxation_and_ground_state": ["The learned potential PET-MAD, first guess at the structure, which DFT may not use (20 atoms): 12 s on 4 vCPUs (AMD EPYC).", "r²SCAN single point, 4 runs (20 atoms): from 18 s (108 k-points, light settings) to 71 s (32 k-points, spin-polarised) on 4 vCPUs (Intel Xeon), summing to 2.6 min.", "r²SCAN single point (20 atoms, 324 k-points): 12 s on 16 vCPUs (Intel Xeon).", "r²SCAN relaxation, 2 runs (20 atoms): 19 s (126 k-points, 6 steps) and 26 s (324 k-points, 4 steps) on 16 vCPUs (Intel Xeon).", "r²SCAN single point with band energies (20 atoms, 144 k-points, bands at 108 k-points): 21 s on 16 vCPUs (Intel Xeon).", "Together these used 32 vCPU-minutes."]}}